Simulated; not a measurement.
{"subject": "a clean grain boundary", "material": "Ir (fcc)", "boundary": "Σ11 (77-1)/(-5-57)[1-10] asymmetric tilt boundary", "method": "Plane-wave PAW DFT in our DFT code, at 0 K, without vibrations or spin–orbit coupling. The cell is a periodic bicrystal of 63 atoms, with two equivalent boundaries about 12 Å apart. r²SCAN relaxed its atoms (to 0.01 eV/Å, from a shaken start in place of the program's test for saddles) and its third vector, with the other two held at r²SCAN's bulk lattice. The boundary's energy is the bicrystal's excess over the perfect crystal, on the same k-points in the plane. The work of separation is the energy to part one boundary into two faces in the same repeat, so it has no plastic work and no larger reconstruction. The faces are as the cut leaves them, and may keep part of the boundary. r²SCAN relaxed the faces on a coarser mesh, and their energy is on the bicrystal's. The values in PBEsol and RPBE are single points on r²SCAN's structures, scaled evenly to each method's own bulk volume. The bicrystal's mesh has 96 k-points, a Gaussian smearing of 0.15 eV is extrapolated to none, and the smooth cutoff's middle is 570 eV in r²SCAN, 450 eV in PBEsol and 450 eV in RPBE. The search for lower electronic states was on for these energies.", "search": "Potentials only proposed the structures. 3,422 trials, many with annealing, varied the grains' slide and the boundary's number of atoms, in repeats of up to 2 coincidence cells. Most ran on the learned potential NEP89, and the learned potential PET-MAD ranked the best. The first two searches, which were independent, ended on the same energy. r²SCAN relaxed 3 candidates, and this is the lowest that ended soundly, or the simplest within 0.003 J/m² plus 0.7% of it. The cut is the weakest that the potential found among 54 flat and wavy ones, with the two weakest compared in r²SCAN.", "lab_check": "This sort missed its lab check, of clean boundaries in metals. The median of three of our higher-energy boundaries stood for a polycrystal. The energies were measured hot, and ours are at 0 K. Works of separation are unchecked.", "our_tests": "These are of samples from all our crystals. Of 62 boundaries searched again, about three times as long and from other seeds, 4 fell by 3 to 5% in energy and no other by over 1%. In 30, grains 1.7 times as thick changed the energy by 1.3% on average (at most 6.5%), and the excess volume by 0.03 Å (10% of its mean). Relaxing 13 again, with no symmetry and the program's own tolerances and test for saddles, left 12 within 0.5%, while one grain of the other transformed. On six, VASP's r²SCAN was within 3% of our DFT code's in the work of separation, and in the energy within 4%, or 0.003 J/m² for a twin of 0.02.", "geometry": {"disorientation_deg": 50.5, "lower_grain's_directions": {"x": "[1-10]", "y": "[-1 -1 -14]"}, "r²SCAN_lattice_constants_A": [3.845, 3.845, 3.845], "in_series": ["the misorientation of the (113) twin, on other planes through [1-10], at 70.5° (the plane's inclination to (113))"]}, "boundary_energy_J_m2": {"r²SCAN": 1.55, "PBEsol": 1.646, "RPBE": 1.401}, "work_of_separation_J_m2": {"r²SCAN": 4.29, "PBEsol": 4.58, "RPBE": 3.45}, "agreement": "The methods agree on the sign of the boundary's energy, and span 16% of r²SCAN's value. The methods agree on the sign of the work of separation, and span 26% of r²SCAN's value.", "r²SCAN_form": {"about": "A bond joins atoms within 3.28 Å. An atom is disturbed if its nearest shells, of twelve or more atoms, lie, as a root mean square, over a tenth of the shortest bond from their places in either grain. A hole's radius is the distance from its middle to the nearest nucleus. Counts are for one boundary.", "excess_volume_A3_per_A2": 0.28, "repeat_in_coincidence_cells": 1, "repeat's_area_A2": 36.8, "the_boundary's_plane_is": "no mirror or glide plane", "disturbed_atoms_per_nm2": 29.9, "net_bonds_missing_per_nm2": 13.6, "bonds_cut_in_separation_per_nm2": 40.8, "shortest_distances_A": {"bicrystal": {"Ir–Ir": 2.45}, "bulk": {"Ir–Ir": 2.72}}, "roomiest_hole's_radius_A": {"bicrystal": 2.13, "bulk": 1.92}}, "r²SCAN_sites": {"about": "The 12 most disturbed of the boundary's unlike sites, and then the bulk's.", "columns": ["element", "height_over_the_boundary_A", "in_each_repeat", "bonds", "shortest_bond_A", "mean_bond_A", "voronoi_volume_A3", "bader_charge_e"], "rows": [["Ir", -0.45, 1, 11, 2.58, 2.71, 14.6, -0.02], ["Ir", -0.37, 1, 12, 2.72, 2.83, 16.1, 0.0], ["Ir", 0.41, 1, 12, 2.65, 2.74, 14.5, -0.05], ["Ir", 0.96, 1, 10, 2.45, 2.69, 15.1, 0.0], ["Ir", -1.45, 1, 11, 2.7, 2.74, 15.3, 0.01], ["Ir", -1.29, 1, 10, 2.45, 2.64, 14.4, 0.0], ["Ir", 1.66, 1, 11, 2.58, 2.67, 13.8, -0.04], ["Ir", 0.84, 1, 12, 2.61, 2.8, 15.5, 0.01], ["Ir", 1.68, 1, 11, 2.66, 2.75, 15.7, 0.01], ["Ir", -1.83, 1, 11, 2.66, 2.72, 15.1, 0.0], ["Ir", -2.67, 1, 11, 2.66, 2.71, 15.0, -0.01], ["Ir", 3.21, 1, 12, 2.63, 2.72, 14.1, 0.0], ["Ir", "bulk", null, 12, 2.72, 2.72, 14.2, 0.0]]}, "r²SCAN_other_forms": [{"repeat_in_coincidence_cells": 1, "boundary_energy_J_m2": 1.565, "excess_volume_A3_per_A2": 0.29}, {"repeat_in_coincidence_cells": 1, "boundary_energy_J_m2": 1.67, "excess_volume_A3_per_A2": 0.27}], "r²SCAN_structure": {"about": "The relaxed bicrystal, in Cartesian Å. One boundary lies at z = 12.46, and the other at about -1.", "cell": [[2.719, 0.0, 0.0], [-1.359, 13.526, 0.0], [0.0, 2.517, 24.911]], "atoms": ["Ir -0.68 7.27 0.72", "Ir -0.68 11.08 0.88", "Ir 0.68 1.54 1.26", "Ir 0.68 5.19 1.67", "Ir 0.68 9.10 2.10", "Ir 0.68 12.92 2.45", "Ir 2.04 3.22 2.84", "Ir 2.04 7.00 3.27", "Ir -0.68 10.89 3.62", "Ir 0.68 1.14 3.98", "Ir 0.68 4.98 4.43", "Ir 0.68 8.81 4.77", "Ir 0.68 12.64 5.20", "Ir 2.04 2.93 5.54", "Ir 2.04 6.76 5.94", "Ir -0.68 10.60 6.34", "Ir 0.68 0.89 6.68", "Ir 0.68 4.72 7.11", "Ir 0.68 8.55 7.45", "Ir 0.68 12.38 7.90", "Ir 2.04 2.64 8.26", "Ir 2.04 6.52 8.61", "Ir -0.68 10.31 9.04", "Ir -0.68 14.13 9.43", "Ir 0.68 4.43 9.78", "Ir 0.68 8.34 10.22", "Ir 0.68 11.99 10.62", "Ir 2.04 2.44 11.00", "Ir 2.04 6.25 11.16", "Ir -0.68 13.80 12.00", "Ir -0.68 10.10 12.09", "Ir 0.68 7.78 12.86", "Ir 0.68 3.07 13.30", "Ir 2.04 5.30 13.42", "Ir 0.68 14.39 14.12", "Ir -0.68 12.05 14.13", "Ir 0.68 9.80 14.57", "Ir 2.04 7.42 15.16", "Ir 0.68 5.13 15.66", "Ir 2.04 2.82 15.83", "Ir -0.68 14.01 16.35", "Ir 0.68 11.69 16.52", "Ir -0.68 9.38 16.93", "Ir 0.68 7.06 17.49", "Ir 2.04 4.73 17.96", "Ir 0.68 2.43 18.16", "Ir 0.68 13.61 18.63", "Ir -0.68 11.31 18.83", "Ir 0.68 8.99 19.30", "Ir 2.04 6.66 19.86", "Ir 0.68 4.35 20.27", "Ir 0.68 15.56 20.44", "Ir -0.68 13.22 20.96", "Ir 0.68 10.92 21.13", "Ir 2.04 8.62 21.63", "Ir 0.68 6.24 22.22", "Ir 2.04 4.00 22.66", "Ir -0.68 15.18 22.68", "Ir -0.68 10.75 23.37", "Ir 0.68 12.97 23.50", "Ir 0.68 8.26 23.93", "Ir 2.04 5.94 24.70", "Ir 0.68 15.76 24.79"]}, "run_times": ["search for the boundary's low forms, on the learned potential NEP89 (in LAMMPS) and the learned potential PET-MAD, 2 runs: 717 to 781 s each on 16 vCPUs (AMD EPYC, Intel Xeon).", "r²SCAN relaxation of the bulk, in our DFT code (1 atoms): 14 s on 16 vCPUs (AMD EPYC).", "r²SCAN relaxation of one form of the boundary, with single points of it and of the perfect crystal, in our DFT code, 3 runs (62 to 65 atoms): 305 to 367 s each on 16 vCPUs (AMD EPYC).", "r²SCAN single points of the bicrystal and the perfect crystal, in our DFT code, 3 runs (62 to 65 atoms): 2,459 to 4,162 s each on 16 vCPUs (AMD EPYC).", "search for the weakest cut, on the learned potential PET-MAD (63 atoms): 69 s on 16 vCPUs (AMD EPYC).", "r²SCAN relaxation and single point of the cleaved cell, in our DFT code, 2 runs (63 atoms): 2,646 to 3,439 s each on 16 vCPUs (AMD EPYC).", "PBEsol relaxation of the bulk, in our DFT code (1 atoms): 16 s on 16 vCPUs (AMD EPYC).", "PBEsol single points of the bicrystal and the perfect crystal, in our DFT code (32 atoms): 995 s on 16 vCPUs (AMD EPYC).", "PBEsol single point of the cleaved cell, in our DFT code (63 atoms): 985 s on 16 vCPUs (AMD EPYC).", "RPBE relaxation of the bulk, in our DFT code (1 atoms): 12 s on 16 vCPUs (AMD EPYC).", "RPBE single points of the bicrystal and the perfect crystal, in our DFT code (32 atoms): 1,053 s on 16 vCPUs (AMD EPYC).", "RPBE single point of the cleaved cell, in our DFT code (63 atoms): 1,005 s on 16 vCPUs (AMD EPYC)."]}